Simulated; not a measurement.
{"formula": "Ba5Er2Al2ZrO13", "space_group": "P6_3/mmc", "property": "refractive index and optical absorption", "method": {"name": "r²SCAN by independent particles, moved to HSE06's gap, without excitons, local fields, phonons or spin–orbit coupling", "program": "our DFT code", "known_error": "We have no test with 4f electrons held in the core, and in our tests on 54 other crystals with direct gaps over 1.2 eV, it missed the refractive index measured below the gap by 3% on average."}, "notes": ["The 4f electrons of Er are held in the core, so every transition from or to them is missing, and the real crystal can absorb light below these onsets.", "The onsets share the error of HSE06's gap. In our tests on six semiconductors with 4f electrons in the core, HSE06's gap was narrower than the measured one, mostly an edge of absorption, by 0.35 eV on average and by up to 0.6.", "The remaining notes are on the crystal's structure and ground state.", "Er is calculated as trivalent, with its 4f electrons held in the core, so their moment and levels are left out. Its PAW file is pslibrary's, regenerated with an added f projector that was set by agreement with VASP.", "The gap in r²SCAN is usually too narrow, but the 4f levels that are left out, above all Pr's and Tb's, can really lie inside a wide gap, and make the real one narrower still."], "values": {"refractive_index_at_long_wavelengths": 1.86, "electronic_permittivity": 3.47, "refractive_index_at_589_nm": 1.9, "refractive_index_at_589_nm_by_polarisation": {"across c": 1.88, "along c": 1.92}, "birefringence_at_long_wavelengths": 0.032, "birefringence_at_589_nm": 0.035, "abbe_number": 38, "onset_of_direct_absorption_at_1_per_μm_eV": 4.3, "onset_above_band_gap_eV": 0.39, "onset_of_direct_absorption_at_10_per_μm_eV": 6.15, "direct_absorption_at_589_nm_per_μm": 0, "efficiency_of_an_ideal_solar_cell_0.5_μm_thick_by_direct_absorption_percent": 0.0}, "structure": {"cell": {"a": 5.951, "c": 24.916}, "sites": [["Ba", "2c", "1/3", "2/3", 0.25], ["Ba", "4e", 0, 0, 0.1374], ["Ba", "4f", "1/3", "2/3", 0.5417], ["Er", "4f", "1/3", "2/3", 0.1037], ["Al", "4f", "1/3", "2/3", 0.6808], ["Zr", "2a", 0, 0, 0], ["O", "2d", "1/3", "2/3", 0.75], ["O", "12k", 0.1627, 0.3254, 0.0503], ["O", "12k", 0.4949, 0.9898, 0.658]], "relaxed_in": "r²SCAN", "starting_structure": "a measured one from the Crystallography Open Database"}, "ground_state": {"method": "r²SCAN", "program": "our DFT code", "energy_above_hull_meV_per_atom": 10, "magnetic_order_without_4f_moments": "none"}, "notes_on_the_results": {"notes": ["Every transition is moved up by 0.96 eV, which makes the least direct gap 3.91 eV, as in HSE06. That is also its band gap.", "The transition across r²SCAN's least direct gap, at Γ, is forbidden or nearly so: its Kane energy 2|p|²/m is under 0.01 eV. The first transition at that point whose mean Kane energy is 1 eV or more lies 2.25 eV higher.", "Direct absorption that is under 1 per μm, but can still matter in a thick piece, begins at the least direct gap of 3.91 eV.", "Some polarisation reaches 1 per μm at 4.10 eV, and at 4.34 eV all of them do, a spread of 0.24 eV. By axis, it is first reached at 4.10 eV across c and 4.34 eV along c.", "Up to 11 eV, the mean ε₂, smoothed by 0.1 eV, has a peak of 5.3 at 7.7 eV."]}, "run_times": {"this_property": ["Our DFT code, HSE06 single point with band energies (46 atoms, 16 k-points, bands at 5 k-points): 4.8 min on 32 vCPUs (AMD EPYC).", "Our DFT code, r²SCAN single point with independent-particle optics (46 atoms, 50 k-points, 402 bands, k·p interpolation between the k-points): 81 s on 16 vCPUs (AMD EPYC).", "Our DFT code, r²SCAN single point with independent-particle optics (46 atoms, 50 k-points, 1 k-point for the optics, 157 empty bands): 43 s on 16 vCPUs (AMD EPYC).", "Together these used 3.1 vCPU-hours."]}}